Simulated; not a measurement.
{"formula": "Ge2TeS", "space_group": "P2_1/m", "property": "surface energy and band edges", "of": {"face": "(1 0 -1)", "terminations": ["Ge, with S at 1.20 Å beneath it as cut", "Ge, with Te at 0.91 Å beneath it as cut"]}, "method": {"name": "r²SCAN on a slab, with HSE06 for the band edges that are marked so", "program": "dft", "known_error": "In our tests on ten faces, ionisation energies were on average 0.4 eV off in HSE06 and 0.8 in r²SCAN, and up to 1.1 and 1.7 too low (MgO), and seven faces' affinities 0.3 and 0.4 eV off on average, and up to 0.9 and 1.2; the surface energy is untested."}, "notes": ["The cut isn't flat, but goes round some atoms.", "The slab's two sides differ, so its energy and stress are their means, and any pair of numbers is in the order of the terminations.", "The slab is bare and stoichiometric. A learned potential (PET-OMat) chose its cut and starting positions, from which r²SCAN relaxed it, with its middle held. A reconstruction may have been missed.", "The values leave out spin–orbit coupling."], "caution": "The crystal's structure or ground state is in some doubt; see the notes after the results.", "structure": {"cell": {"a": 5.981, "b": 4.016, "c": 8.498, "beta": 98.33}, "sites": [["Ge", "2e", 0.226, 0.25, 0.4589], ["Ge", "2e", 0.2253, 0.25, 0.9159], ["Te", "2e", 0.7213, 0.25, 0.8564], ["S", "2e", 0.8316, 0.25, 0.3676]], "relaxed_in": "r²SCAN", "starting_structure": "a calculated one from the Alexandria database", "slab": {"atoms": 32, "thickness_A": 20.8, "surface_cell": {"a": 4.02, "b": 9.66, "gamma": 90.0}}}, "values": {"mean_surface_energy_J_per_m2": 0.17, "ionisation_energy_eV": [4.43, 4.53], "electron_affinity_eV": [3.85, 3.94], "ionisation_energy_hse06_eV": [4.51, 4.63], "electron_affinity_hse06_eV": [3.65, 3.78], "mean_tensile_surface_stress_averaged_over_directions_N_per_m": 0.3, "outer_atoms_move_out_from_slab_middle_A": [{"Ge": 0.01}, {"Ge": -0.16}]}, "ground_state": {"method": "r²SCAN", "program": "dft", "energy_above_hull_meV_per_atom": 106, "magnetic_order": "none"}, "notes_on_the_results": {"notes": ["The cut breaks 5.2 Ge–S (3.12 Å) and 5.2 Ge–Te (3.08 Å) bonds per nm², besides 5.2 Ge–Te (3.40 Å) contacts, for the two new faces together.", "Another cut of this face gives 0.2 J/m².", "The remaining notes are on the crystal's structure and ground state.", "Without spin–orbit coupling, a narrow gap in r²SCAN of a compound of Sb, Te, Hg or Tl can be too wide as well as too narrow."]}, "run_times": {"this_property": ["The learned potential PET-OMat, first guess at the structure, which DFT may not use (8 atoms): 10 s on 4 vCPUs (AMD EPYC).", "The learned potential PET-OMat, screening and relaxations of candidate slabs, 4 runs (at most 128 atoms): from 35 s (1 face) to 2.2 min (14 faces) on 16 vCPUs, summing to 4.9 min.", "r²SCAN relaxation in a fixed cell, 9 runs (cell with vacuum): from 19 s (16 atoms, 24 k-points, 6 steps) to 89 s (48 atoms, 8 k-points, 11 steps) on 16 vCPUs (AMD EPYC), summing to 5.7 min.", "r²SCAN single point, 10 runs (cell with vacuum): from 12 s (24 atoms, 21 k-points) to 33 s (48 atoms, 15 k-points) on 16 vCPUs (AMD EPYC), summing to 3.3 min.", "r²SCAN single point, 7 runs: from 8 s (8 atoms, 140 k-points) to 27 s (24 atoms, 8 k-points, cell with vacuum) on 4 vCPUs (AMD EPYC), summing to 2.0 min.", "r²SCAN single point with band energies, 4 runs (cell with vacuum): from 33 s (32 atoms, 21 k-points, bands at 21 k-points) to 65 s (48 atoms, 15 k-points, bands at 22 k-points) on 16 vCPUs (AMD EPYC), summing to 3.0 min.", "r²SCAN single point with band energies, 2 runs (8 atoms, bands at 1 k-point): 7 s (80 k-points) and 8 s (105 k-points) on 4 vCPUs (AMD EPYC).", "HSE06 single point with band energies (8 atoms, 80 k-points, bands at 10 k-points): 34 s on 16 vCPUs (Intel Xeon).", "HSE06 single point, 3 runs (cell with vacuum): from 24 s (16 atoms, 12 k-points) to 61 s (24 atoms, 8 k-points) on 16 vCPUs (AMD EPYC), summing to 2.4 min.", "Together these used 5.5 vCPU-hours.", "These runs were for 5 cuts of its faces together."]}}